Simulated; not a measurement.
{"formula": "Ni3Pb2S2", "space_group": "R-3m", "property": "orbital make-up of the electronic states", "method": {"name": "r²SCAN, with Löwdin's projections of the states", "program": "our DFT code", "known_error": "In our tests on 61 crystals, our DFT code and VASP agreed within 0.05 eV on a centre and 1 point on a share nine times in ten, but another choice of orbitals often changes a share by 10 to 60% of itself, and typically moves a centre by 0.1 eV, or by 0.3 for an early metal's d and 0.7 for a metal's p."}, "notes": ["Our DFT code projects the states on free atoms' orbitals, made orthogonal by Löwdin's method, and our own script averages over energy, so counts and shares are approximate.", "A shell's centre is the mean energy of the middle 80% of its filled states, over all its element's atoms, and its marks are the means around their 10% and 90% points. Its count includes its share of the bonds, so a formally empty shell has one too.", "Energies are from the Fermi level, and states are counted down to −12 eV, or −17 for Pb 6s, Pb 6p and S 3p. A shell may have gaps between its marks, so its centre is a mean and needn't be a level. Weight in a distant band can pull a mark far out, and the centre too.", "Densities of states are of both spins, and are converged to about 5%, except beside narrow peaks and in dips. Those at the Fermi level are averaged over about 0.1 eV, so beside a steep edge they take in its tail.", "The rest of the states lies in shells that aren't named, such as most elements' outer s, or in no orbital, as between the atoms. Most metals' empty p shells aren't projected on, so their neighbours' counts and shares take in part of that weight.", "These states are calculated without spin–orbit coupling, which would split Pb 6p."], "caution": "The crystal's structure or ground state is in some doubt; see the notes after the results.", "structure": {"cell": {"a": 5.635, "c": 13.581}, "sites": [["Ni", "9d", 0.5, 0, 0.5], ["Pb", "3a", 0, 0, 0], ["Pb", "3b", 0, 0, 0.5], ["S", "6c", 0, 0, 0.2721]], "relaxed_in": "r²SCAN", "starting_structure": "a measured one from the Crystallography Open Database"}, "values": {"filled_shells": {"Ni 3d": {"electrons_per_atom": 8.9, "centre_eV": -1.78, "lower_mark_eV": -3.8, "upper_mark_eV": -0.7}, "Pb 6s": {"electrons_per_atom": 1.8, "centre_eV": -8.58, "lower_mark_eV": -9.7, "upper_mark_eV": -2.8}, "Pb 6p": {"electrons_per_atom": 2.2, "centre_eV": -3.47, "lower_mark_eV": null, "upper_mark_eV": -1.2}, "S 3p": {"electrons_per_atom": 4.6, "centre_eV": -4.4, "lower_mark_eV": -6.4, "upper_mark_eV": -1.3}}, "states_at_the_fermi_level_per_eV_per_atom": 0.46, "mean_states_per_eV_per_atom_in_ranges_from_the_fermi_level": {"−1.5 to 0 eV": 1.35, "−0.3 to 0 eV": 0.69, "0 to 0.3 eV": 0.24, "0 to 1.5 eV": 0.28}, "shares_at_the_fermi_level_percent": {"Ni 3d": 64, "S 3p": 15, "Pb 6p": 7, "Pb 6s": 6, "the rest": 8}, "states_at_the_fermi_level_per_eV_per_atom_of_its_element": {"Ni 3d": 0.69, "Pb 6s": 0.09, "Pb 6p": 0.12, "S 3p": 0.25}}, "ground_state": {"method": "r²SCAN", "program": "our DFT code", "energy_above_hull_meV_per_atom": 4, "magnetic_order": "none"}, "notes_on_the_results": {"notes": ["Part of Pb 6p lies far down, among the s bands, which pull its lower mark down to −8.1 eV, so that isn't given as a value.", "Within 1.5 eV of the Fermi level the density of states, per eV and atom and averaged over about 0.1 eV, is highest (3.12) at −1.35 eV. It stays above half of that from −1.78 to −0.98 eV, which reaches beyond those 1.5 eV. Within 1.5 eV of the Fermi level it is lowest (0.19) at −0.70 eV.", "The remaining notes are on the crystal's structure and ground state.", "Learned potentials relaxed some other structures of this formula and put them higher, and DFT didn't calculate them, so one may still be lower."]}, "run_times": {"this_property": ["Our DFT code, r²SCAN single point with density of states (7 atoms, 8×8×8 k-mesh, 14×14×14 k-mesh for the density of states): 12 s on 16 vCPUs (AMD EPYC)."]}}